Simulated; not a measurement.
{"formula": "YSc2N3", "space_group": "P-3m1", "property": "effective masses", "method": {"name": "r²SCAN without spin–orbit coupling or phonons, as the bare bands' conductivity masses, averaged over each edge's carriers at 300 K", "program": "The DFT code and BoltzTraP2 26.3.1"}, "notes": ["A carrier's mass is the harmonic mean over directions.", "The distance to the next band is the least at one k-point, among the states within 0.1 eV of the edge."], "caution": "Some of these results are doubtful; see the notes after them.", "structure": {"cell": {"a": 3.278, "c": 8.029}, "sites": [["Y", "1a", 0, 0, 0], ["Sc", "2d", "1/3", "2/3", 0.3404], ["N", "1b", 0, 0, 0.5], ["N", "2d", "1/3", "2/3", 0.8198]], "relaxed_in": "r²SCAN", "starting_structure": "a calculated one from the Open Quantum Materials Database"}, "values": {"electron_mass_mₑ": 0.24, "electron_masses_by_direction_mₑ": {"in the ab plane": 0.24, "along c": 0.23}, "electron_density_of_states_mass_mₑ": 0.7, "effective_density_of_conduction_states_at_300_K_per_cm3": 1.5e+19, "conduction_bottom_at": "M", "distance_to_the_next_conduction_band_eV": 3.04, "hole_mass_mₑ": 0.49, "hole_masses_by_direction_mₑ": {"in the ab plane": 0.5, "along c": 0.48}, "hole_density_of_states_mass_mₑ": 0.61, "effective_density_of_valence_states_at_300_K_per_cm3": 1.2e+19, "valence_top_at": "Γ", "distance_to_the_next_valence_band_eV": 0.01}, "ground_state": {"method": "r²SCAN", "program": "dft", "energy_above_hull_meV_per_atom": 54, "magnetic_order": "none"}, "notes_on_the_results": {"notes": ["The gap of these bands, 0.36 eV, is well under HSE06's with spin–orbit coupling, 0.90, so a light band's mass is probably too light.", "The remaining notes are on the crystal's structure and ground state.", "In r²SCAN, a gap as narrow as this crystal's is often half the real one, or less."], "on_the_method": {"known_error": "These bands' gap is far from HSE06's, which our tests don't cover, and a light band's mass can then be off by a factor of two or more."}}, "run_times": {"this_property": ["r²SCAN single point with band energies, 5 runs (6 atoms, 400 k-points): from 7 s (bands at 91 k-points) to 11 s (bands at 320 k-points) on 4 vCPUs (AMD EPYC), summing to 47 s.", "BoltzTraP2, band interpolation and Boltzmann transport (6 atoms, 4 bands, 526 irreducible k-points): 8 s on 4 vCPUs (AMD EPYC).", "Together these used 3.7 vCPU-minutes."]}}